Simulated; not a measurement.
{"formula": "LiAlSi", "space_group": "F-43m", "property": "surface energy and band edges", "of": {"face": "(3 3 1)", "terminations": ["Al, with Si at 0.34 Å beneath it as cut", "Li, with Si at 0.34 Å beneath it as cut"]}, "method": {"name": "r²SCAN on a slab", "program": "dft"}, "notes": ["The slab's two sides differ, so its energy and stress are their means, and any pair of numbers is in the order of the terminations.", "The slab is bare and stoichiometric. A learned potential (PET-OMat) chose its cut."], "caution": "Some of these results are doubtful; see the notes after them.", "values": {"mean_surface_energy_J_per_m2": null, "ionisation_energy_eV": null, "electron_affinity_eV": null}, "structure": {"cell": {"a": 5.918}, "sites": [["Li", "4a", 0, 0, 0], ["Al", "4b", 0.5, 0.5, 0.5], ["Si", "4c", 0.25, 0.25, 0.25]], "relaxed_in": "r²SCAN", "starting_structure": "a measured one from the Crystallography Open Database", "slab": {"atoms": 42, "thickness_A": 19.0, "surface_cell": {"a": 4.18, "b": 9.36, "gamma": 77.1}}}, "ground_state": {"method": "r²SCAN", "program": "dft", "energy_above_hull_meV_per_atom": 0, "magnetic_order": "none"}, "notes_on_the_results": {"notes": ["As cut, the slab seems to have an electric field inside, from a polar cut or from charge that passes between its sides, and it wasn't relaxed. Another termination of this face needn't have one. Such a field tilts a slab's levels, and makes its energy depend on its thickness. So its figures are unreliable, and none is given as a value.", "The cut breaks 7.9 Al–Si (2.56 Å) and 7.9 Li–Si (2.56 Å) bonds per nm², besides 18.3 Li–Al (2.96 Å) contacts, for the two new faces together.", "The remaining notes are on the crystal's structure and ground state.", "In r²SCAN, a gap as narrow as this crystal's is often half the real one, or less."], "on_the_method": {"known_error": "None applies, since it gives no value."}}, "run_times": {"this_property": ["The learned potential PET-OMat, first guess at the structure, which DFT may not use (3 atoms): 11 s on 4 vCPUs (AMD EPYC).", "The learned potential PET-OMat, screening and relaxations of candidate slabs, 5 runs (at most 128 atoms): from 41 s to 96 s (both of those: 1 face) on 16 vCPUs, summing to 5.6 min.", "r²SCAN single point, 11 runs: from 6 s (3 atoms, 490 k-points) to 60 s (6 atoms, 2,002 k-points) on 4 vCPUs (AMD EPYC), summing to 3.7 min.", "r²SCAN single point, 30 runs: from 10 s (54 atoms, 6 k-points, cell with vacuum) to 2.3 min (72 atoms, 56 k-points, cell with vacuum) on 16 vCPUs (AMD EPYC), summing to 21 min.", "r²SCAN single point, 4 runs: from 9 s (3 atoms, 3,211 k-points) to 33 s (3 atoms, 3,744 k-points) on 4 vCPUs, summing to 1.7 min.", "r²SCAN relaxation in a fixed cell, 18 runs (cell with vacuum): from 10 s (21 atoms, 24 k-points, 5 steps) to 2.0 min (72 atoms, 25 k-points, 6 steps) on 16 vCPUs (AMD EPYC), summing to 12 min.", "r²SCAN single point with band energies, 5 runs (cell with vacuum): from 24 s (42 atoms, 25 k-points, bands at 28 k-points) to 65 s (42 atoms, 91 k-points, bands at 26 k-points) on 16 vCPUs (AMD EPYC), summing to 3.9 min.", "r²SCAN single point with band energies (3 atoms, 7×7×7 k-mesh, bands at 1 k-point): 3 s on 4 vCPUs (AMD EPYC).", "HSE06 single point with band energies (3 atoms, 7×7×7 k-mesh, bands at 2 k-points): 4 s on 16 vCPUs (AMD EPYC).", "HSE06 single point, 7 runs (cell with vacuum): from 21 s (21 atoms, 20 k-points) to 1.7 min (54 atoms, 9 k-points) on 16 vCPUs (AMD EPYC), summing to 6.2 min.", "Together these used 13 vCPU-hours.", "These runs were for 9 cuts of its faces together."]}}